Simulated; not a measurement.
{"formula": "Cs2CeFe2O6", "space_group": "R-3m", "property": "electric field gradients and quadrupole couplings", "method": {"name": "r²SCAN+U (U = 1 eV on Ce and 2.5 eV on Fe)", "program": "dft", "known_error": "In our tests on 74 crystals, none a known magnet or with a U, 83 quadrupole couplings lay typically 10% from the measured ones, but small ones can be far off, and in four salts with nearly degenerate d orbitals Fe's Mössbauer splittings were mostly 1.6 to 3 times too large."}, "notes": ["The gradients are for atoms at rest. Vzz is the tensor's principal value of largest size. A coupling is the size of eQVzz/h, for the isotope's tabulated quadrupole moment Q (Stone, IAEA, INDC(NDS)-0833, 2021).", "Spin–orbit coupling is left out, which can move the gradients at and beside Ce. In our tests it moved some heavy elements' by next to nothing, and Bi's in Bi₂Se₃ by over half.", "The gradients are those of the magnetic state, whose order, uneven filling of the orbitals or slight distortion can give a site a gradient or an asymmetry that the structure's symmetry forbids. Where it makes a site's atoms differ, the largest is given. An NQR line leaves out the hyperfine field of that order, which would split it.", "The remaining notes are on the crystal's structure and ground state.", "In our tests on oxides, the gap in r²SCAN with a U missed measured ones by 0.5 eV on average, and was about as often too wide as too narrow.", "r²SCAN+U can choose the wrong magnetic order, or give one to a crystal that really has none."], "values": {"sites": {"Cs": {"Vzz_1e21_V_per_m2": 5.38, "asymmetry": 0.0, "isotope": "133Cs", "quadrupole_coupling_size_MHz": 0.446, "highest_NQR_line_MHz": 0.096}, "Ce": {"Vzz_1e21_V_per_m2": null}, "Fe": {"Vzz_1e21_V_per_m2": 26.1, "asymmetry": 0.0}, "O": {"Vzz_1e21_V_per_m2": -2.81, "asymmetry": 0.29, "Vzz_axis": "at right angles to c", "isotope": "17O", "quadrupole_coupling_size_MHz": 1.74, "highest_NQR_line_MHz": 0.513}}}, "structure": {"cell": {"a": 6.244, "c": 19.031}, "sites": [["Cs", "6c", 0, 0, 0.2098], ["Ce", "3a", 0, 0, 0], ["Fe", "6c", 0, 0, 0.4028], ["O", "18h", 0.1667, 0.8333, 0.5952]], "relaxed_in": "r²SCAN+U (U = 1 eV on Ce and 2.5 eV on Fe)", "starting_structure": "a calculated one from the Alexandria database"}, "ground_state": {"method": "r²SCAN+U", "program": "dft", "energy_above_hull_meV_per_atom": 253, "magnetic_order": "antiferromagnetic"}, "notes_on_the_results": {"notes": ["In 10²¹ V/m², Vzz comes out as −5.28 (asymmetry 0.01) at Ce. That isn't given as a value, since the f shell may be partly filled, and this calculation can't be relied on for which of its orbitals are filled.", "By Löwdin's projections, O's p orbital along the axis of Vzz holds 1.71 electrons, and the two across it 1.64 each on average. These counts move charge from anions to cations, so they compare only between sites with like neighbours, and to about 0.03 electron. In our tests an imbalance of under 0.2 electron followed the gradient poorly."]}, "run_times": {"this_property": ["r²SCAN+U single point with electric field gradients (22 atoms, 100 k-points, spin-polarised): 38 s on 16 vCPUs (Intel Xeon).", "r²SCAN+U single point (22 atoms, 100 k-points, spin-polarised): 39 s on 16 vCPUs (Intel Xeon).", "Together these used 21 vCPU-minutes."]}}